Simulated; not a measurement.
{"formula": "TaNbVW", "space_group": "F-43m", "property": "relaxed structure and formation energy", "method": {"name": "r²SCAN", "program": "dft", "known_error": "On magnetic metals in our tests, it missed measured formation enthalpies by 0.08 eV per atom and volumes by 2% on average. Its competing phases and elements may have used any of our builds. Put on one zero, their energies agreed within 0.13 meV per atom in nine of ten, but about one magnetic run in fifty ended in another state."}, "notes": ["A learned potential took the relaxation's first steps, and DFT finished it. No distortion of lower symmetry was looked for, except any that an order of spins or orbitals brings, so the crystal may be unstable against one.", "The values with spin–orbit coupling rest on a further run, with no atom moved and the spins started along c. All the others leave it out.", "The hull is built from a list of measured and predicted phases of these elements, in the same method. Most of those were relaxed by a learned potential and then loosely by DFT, which in a few left the potential's cell as it was.", "In our tests the cohesive energies of 22 transition metals missed by 0.4 eV per atom on average, and a compound carries its elements' errors in proportion.", "The states at the Fermi level are averaged over about 0.1 eV.", "The formation energy is relative to bcc Ta, bcc Nb, bcc V and bcc W.", "Our list of phases has no other structure of this formula, so none was compared.", "r²SCAN can give a metal moments that are too large, or that the real one lacks, and can choose the wrong order."], "caution": "Some of these results are doubtful; see the notes after them.", "values": {"formation_energy_eV_per_atom": -0.038, "energy_above_hull_meV_per_atom": 77, "cohesive_energy_eV_per_atom": 6.8, "band_gap_eV": 0.0, "states_at_fermi_level_per_eV_per_atom": 0.84, "unenhanced_sommerfeld_coefficient_mJ_per_K2_per_mol_of_atoms": 1.97, "density_g_per_cm3": 12.73, "volume_Å3_per_atom": 16.59, "magnetic_order": "antiferromagnetic", "kind_of_order_is_decided_in_this_method": true, "net_moment_μB_per_formula_unit": 0.0, "formation_energy_with_spin_orbit_eV_per_atom": -0.032, "band_gap_with_spin_orbit_eV": 0.0, "states_at_fermi_level_with_spin_orbit_per_eV_per_atom": 0.82, "dimensions_of_bonding": 3, "is_polar": false, "nearest_neighbours_Å": {"Nb–V": 2.78, "Ta–V": 2.78, "Ta–W": 2.78}, "neighbours": {"Ta": "4 V at 2.78 Å, 4 W at 2.78 Å and 6 Nb at 3.21 Å", "Nb": "4 V at 2.78 Å, 4 W at 2.78 Å and 6 Ta at 3.21 Å", "V": "4 Ta at 2.78 Å, 4 Nb at 2.78 Å and 6 W at 3.21 Å", "W": "4 Ta at 2.78 Å, 4 Nb at 2.78 Å and 6 V at 3.21 Å"}, "lowest_mixture_of_other_formulas": [{"formula": "Ta2V3W", "space_group": "R-3m", "share_of_atoms": 0.5, "formation_energy_eV_per_atom": -0.171, "structure_is_from": "Alexandria"}, {"formula": "TaW2", "space_group": "I4/mmm", "share_of_atoms": 0.25, "formation_energy_eV_per_atom": -0.119, "structure_is_from": "OQMD"}, {"formula": "Nb", "share_of_atoms": 0.25}], "energy_above_that_mixture_meV_per_atom": 77}, "measured": ["Measured on NbTaVW (Im-3m): density 12.65 g/cm³ (polycrystal, as-cast)."], "structure": {"cell": {"a": 6.427}, "sites": [["Ta", "4a", 0, 0, 0], ["Nb", "4b", 0.5, 0.5, 0.5], ["V", "4c", 0.25, 0.25, 0.25], ["W", "4d", 0.75, 0.75, 0.75]], "relaxed_in": "r²SCAN", "before_relaxation": {"source": "a calculated one from the Alexandria database", "space_group": "F-43m", "cell": {"a": 6.43}, "sites": [["Ta", "4a", 0, 0, 0], ["Nb", "4b", 0.5, 0.5, 0.5], ["V", "4c", 0.25, 0.25, 0.25], ["W", "4d", 0.75, 0.75, 0.75]]}}, "notes_on_the_results": {"notes": ["In its magnetic order, a distortion strains the crystal by up to 0.3%, which is averaged out in the structure that is given."]}, "run_times": {"relaxation_and_ground_state": ["The learned potential PET-OMat, first guess at the structure, which DFT may not use (4 atoms): 9 s on 4 vCPUs (AMD EPYC).", "r²SCAN single point, 7 runs: from 6 s (4 atoms, 5×5×5 k-mesh, spin-polarised) to 33 s (16 atoms, 128 k-points, spin-polarised, light settings) on 4 vCPUs (Intel Xeon), summing to 1.9 min.", "r²SCAN single point (8 atoms, 864 k-points, spin-polarised): 12 s on 16 vCPUs (AMD EPYC).", "r²SCAN relaxation (4 atoms, 8×8×8 k-mesh, spin-polarised, 4 steps): 15 s on 4 vCPUs (Intel Xeon).", "r²SCAN relaxation, 2 runs (spin-polarised): 8 s (4 atoms, 15×15×15 k-mesh, 4 steps) and 14 s (8 atoms, 256 k-points, 5 steps) on 16 vCPUs.", "r²SCAN single point with band energies (8 atoms, 864 k-points, bands at 180 k-points, spin-polarised): 37 s on 16 vCPUs (Intel Xeon).", "r²SCAN single point with density of states (8 atoms, 196 k-points, 1,568-point k-mesh for the density of states, spin-polarised): 13 s on 16 vCPUs (AMD EPYC).", "r²SCAN+SOC single point with density of states (8 atoms, 196 k-points, 1,568-point k-mesh for the density of states): 38 s on 16 vCPUs (AMD EPYC).", "Together these used 42 vCPU-minutes."]}}